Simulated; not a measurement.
{"material": "TiB₂ on c-BN(110)", "family": "contacts to nitride semiconductors", "design": {"semiconductor": "c-BN", "face": "(110)", "contact": "TiB2"}, "name": "TiB₂ on c-BN(110)", "semiconductor": "c-BN", "semiconductor_face": "(110)", "contact": "TiB2", "contact_structure": "AlB₂ type", "contact_space_group": "P6/mmm", "spin": "none, so any magnetic order is left out", "terminating_element": null, "segregated_element": null, "method": "Periodic cells of alternating semiconductor and contact, each with two interfaces and its own orientation of the contact, which takes the strain. The learned potential PET-MAD chose each cell's endings and arrangement. Our DFT code then relaxed all but the semiconductor's middle in r²SCAN (PAW, 480 eV). A barrier joins r²SCAN's Fermi level to the bulk's HSE06 band edges through the electrostatic potential in that middle, with spin–orbit coupling in the valence edge. It and the interface energy are means of the cell's two interfaces. The interface energy is against the bulk semiconductor and the strained contact, whose strain energy is the learned potential's, at the chemical potentials given, which are in the middle of any range that is left free, and against the pure element for any added atoms. That with no reservoir has each cell at the potentials that favour it least, of those that the two crystals allow. A relaxation has settled once its forces are under 0.12 eV/Å and the next step promises under 0.03 eV, or once they are under 0.35 eV/Å and two steps have gained under 0.03 eV.", "check_against_measurements": {"summary": "This method failed its comparison with measurements on such contacts. Against published electron barriers of 13 contacts on GaN and AlN, it was 1.16 eV off (root mean square), though studies of n-type and p-type layers differ by more than that among themselves. Within one study, the difference between two contacts was 1.00 eV off, which is worse than the 0.42 eV of predicting none. AlGaN₂, BN, most compounds and interface energies are unchecked. That comparison came before the search was made to favour stoichiometric faces, and a rerun of most of its cases was still worse than predicting none. The calculated gaps of GaN and AlN are 3.15 and 5.61 eV, against a measured 3.43 (Liu et al., MRS Proceedings) and 6.02 (Physical Review B 82, 075208, 2010). So these values are this method's, and aren't known to be a real contact's.", "properties": {}}, "notes": ["with one cell, the barrier is that of the arrangement found, and another search could give a different one", "every interface is clean and at 0 K; the search lets the outer 3 to 4 Å of each crystal mix, which for a reactive metal can take up most or all of the contact, as that may be only 11 Å thick", "the search is short and can miss the lowest arrangement, and the barriers have no image lowering or band bending", "the k-mesh is shifted to leave out the zone's centre, so states at a band's very edge aren't sampled; a negative barrier means that the Fermi level lies in the band, and its size is rough", "VASP supplied the band edges' small steps from the k-mesh to the true extrema, and the spin–orbit shift", "in choosing the cells, any more or less N than a stoichiometric face has was priced at whichever end of the semiconductor's range of chemical potentials favours it least"], "electron_barrier_eV": 3.17, "hole_barrier_eV": 2.61, "hse06_band_gap_eV": 5.78, "interface_energy_J_per_m2": 3.64, "interface_energy_with_no_reservoir_J_per_m2": 5.34, "values_are": "means over the cells", "cells_without_a_result": 0, "barrier_standard_error_eV": 0.27, "barrier_standard_error_is": "from the 0.27 eV by which such a contact's cells usually scatter", "chemical_potentials_against_the_elements_eV": {"B": -0.84, "N": -1.8, "Ti": -1.68}, "cells": [{"contact_face": "(0001)", "contact_strains_percent": [2.4, -2.5], "area_angstrom2": 55.4, "formula": "B152N96Ti35", "electron_barrier_eV": 3.17, "hole_barrier_eV": 2.61, "interface_energy_J_per_m2": 3.64, "k_mesh": [6, 4, 1], "largest_force_eV_per_angstrom": 0.309, "relaxation_settled": true, "thickest_mixed_layer_angstrom": 0.0, "contact_atoms": 91, "contact_atoms_over_3.6_angstrom_from_the_semiconductors": 57, "structure_from_the_learned_potential": {"lattice_angstrom": [[-5.11, 0.0, 0.0], [-2.555, -10.84, 0.0], [1.28, -5.402, 35.652]], "species": ["Ti", "Ti", "Ti", "Ti", "Ti", "Ti", "Ti", "B", "B", "B", "B", "B", "B", "B", "B", "B", "B", "B", "B", "B", "B", "Ti", "Ti", "Ti", "Ti", "Ti", "Ti", "Ti", "N", "N", "N", "B", "B", "N", "B", "B", "B", "B", "N", "N", "N", "N", "B", "B", "B", "B", "N", "N", "N", "N", "B", "B", "N", "B", "N", "B", "N", "N", "B", "B", "N", "B", "N", "B", "B", "B", "B", "N", "N", "B", "N", "N", "B", "N", "B", "N", "B", "N", "B", "N", "B", "B", "B", "N", "B", "N", "N", "N", "N", "N", "N", "N", "N", "N", "B", "B", "B", "B", "B", "B", "N", "N", "N", "N", "N", "N", "B", "B", "B", "B", "B", "B", "N", "N", "N", "N", "N", "N", "B", "B", "B", "B", "B", "B", "N", "N", "N", "N", "N", "N", "B", "B", "B", "B", "B", "B", "N", "N", "N", "N", "N", "N", "B", "B", "B", "B", "B", "B", "N", "N", "N", "N", "N", "N", "B", "B", "B", "B", "B", "B", "N", "N", "B", "N", "N", "B", "N", "N", "B", "B", "B", "B", "N", "N", "N", "B", "B", "N", "N", "N", "B", "B", "B", "B", "N", "B", "B", "B", "N", "B", "B", "B", "N", "N", "N", "N", "B", "B", "N", "N", "N", "N", "B", "B", "B", "N", "N", "B", "N", "N", "B", "B", "B", "B", "N", "B", "B", "N", "N", "N", "Ti", "Ti", "Ti", "Ti", "Ti", "Ti", "Ti", "B", "B", "B", "B", "B", "B", "B", "B", "B", "B", "B", "B", "B", "B", "Ti", "Ti", "Ti", "Ti", "Ti", "Ti", "Ti", "B", "B", "B", "B", "B", "B", "B", "B", "B", "B", "B", "B", "B", "B", "Ti", "Ti", "Ti", "Ti", "Ti", "Ti", "Ti", "B", "B", "B", "B", "B", "B", "B", "B", "B", "B", "B", "B", "B", "B"], "cartesian_positions_angstrom": [[-2.556, -7.564, -14.618], [-2.556, -4.467, -14.602], [-5.11, -9.113, -14.601], [-2.555, -10.668, -14.594], [-5.11, -6.014, -14.593], [-2.555, -1.373, -14.589], [-5.11, -2.919, -14.582], [-6.815, -9.103, -13.027], [-3.405, -9.102, -13.027], [-1.699, -6.025, -13.016], [-3.411, -6.024, -13.016], [-5.97, -7.561, -12.992], [-4.251, -7.56, -12.991], [-1.693, -2.936, -12.978], [-3.416, -2.936, -12.978], [-4.25, -10.662, -12.976], [-5.97, -10.663, -12.976], [-5.962, -4.468, -12.971], [-0.848, -1.364, -12.968], [-4.258, -4.468, -12.971], [-4.262, -1.364, -12.967], [-5.111, -9.093, -11.481], [-2.555, -1.434, -11.46], [-2.555, -4.561, -11.429], [-2.556, -10.581, -11.398], [-2.556, -7.562, -11.395], [-5.11, -6.002, -11.4], [-5.109, -2.858, -11.324], [-5.112, -4.525, -9.62], [-5.115, -0.965, -9.613], [-5.116, -8.124, -9.612], [-6.421, -8.963, -9.552], [-3.806, -8.959, -9.545], [-2.553, -0.948, -9.533], [-3.822, -1.778, -9.504], [-3.814, -5.353, -9.504], [-1.289, -1.782, -9.504], [-1.3, -5.351, -9.502], [-2.556, -8.104, -9.469], [-2.558, -4.52, -9.466], [-6.4, -9.957, -8.326], [-3.84, -9.959, -8.322], [-5.104, -7.227, -8.324], [-5.122, -10.84, -8.325], [-2.562, -10.85, -8.312], [-5.113, -3.628, -8.297], [-3.834, -6.329, -8.292], [-3.838, -2.741, -8.281], [-1.277, -2.737, -8.282], [-6.377, -6.33, -8.291], [-2.556, -3.611, -8.26], [-2.551, -7.209, -8.257], [-5.115, -8.14, -7.037], [-6.395, -9.038, -7.02], [-5.113, -0.906, -7.028], [-3.836, -9.04, -7.012], [-2.561, -0.907, -7.027], [-5.124, -4.525, -7.018], [-1.278, -1.807, -7.008], [-3.839, -1.812, -7.007], [-2.563, -8.131, -6.995], [-3.848, -5.428, -6.998], [-2.565, -4.529, -6.992], [-1.282, -5.432, -6.995], [-2.554, -10.838, -5.744], [-5.11, -7.234, -5.738], [-5.112, -10.841, -5.744], [-6.391, -9.938, -5.75], [-3.831, -9.943, -5.744], [-5.118, -3.611, -5.737], [-1.285, -2.709, -5.742], [-3.832, -6.335, -5.738], [-2.557, -7.234, -5.725], [-6.391, -6.335, -5.732], [-2.559, -3.619, -5.727], [-3.839, -2.714, -5.741], [-6.395, -9.038, -4.462], [-5.112, -0.904, -4.473], [-1.282, -1.805, -4.463], [-5.118, -8.136, -4.466], [-3.836, -5.423, -4.462], [-6.387, -5.424, -4.456], [-3.842, -9.039, -4.462], [-2.563, -0.903, -4.469], [-3.836, -1.81, -4.462], [-5.114, -4.517, -4.469], [-2.556, -4.522, -4.462], [-2.566, -8.135, -4.465], [-1.278, -2.71, -3.194], [-3.832, -9.936, -3.194], [-3.832, -2.71, -3.194], [-6.387, -9.936, -3.194], [-6.387, -6.323, -3.194], [-3.832, -6.323, -3.194], [0.0, 0.0, -3.194], [-2.555, -7.227, -3.194], [-2.555, 0.0, -3.194], [-5.11, -7.227, -3.194], [-5.11, -3.613, -3.194], [-2.555, -3.613, -3.194], [-5.11, -0.903, -1.916], [-2.555, -8.13, -1.916], [-2.555, -0.903, -1.916], [-5.11, -8.13, -1.916], [-5.11, -4.517, -1.916], [-2.555, -4.517, -1.916], [-6.387, -9.033, -1.916], [-1.278, -5.42, -1.916], [-3.832, -9.033, -1.916], [-3.832, -5.42, -1.916], [-3.832, -1.807, -1.916], [-1.278, -1.807, -1.916], [-6.387, -9.936, -0.639], [-6.387, -6.323, -0.639], [-3.832, -9.936, -0.639], [-3.832, -6.323, -0.639], [-3.832, -2.71, -0.639], [-1.278, -2.71, -0.639], [-5.11, -7.227, -0.639], [-5.11, -3.613, -0.639], [-2.555, -7.227, -0.639], [-2.555, -3.613, -0.639], [-2.555, 0.0, -0.639], [0.0, 0.0, -0.639], [-5.11, -8.13, 0.639], [-5.11, -4.517, 0.639], [-2.555, -8.13, 0.639], [-2.555, -4.517, 0.639], [-2.555, -0.903, 0.639], [-5.11, -0.903, 0.639], [-3.832, -5.42, 0.639], [-3.832, -1.807, 0.639], [-1.278, -5.42, 0.639], [-1.278, -1.807, 0.639], [-3.832, -9.033, 0.639], [-6.387, -9.033, 0.639], [-3.832, -6.323, 1.916], [-3.832, -2.71, 1.916], [-6.387, -6.323, 1.916], [-1.278, -2.71, 1.916], [-3.832, -9.936, 1.916], [-6.387, -9.936, 1.916], [-2.555, -3.613, 1.916], [-2.555, 0.0, 1.916], [-5.11, -3.613, 1.916], [0.0, 0.0, 1.916], [-2.555, -7.227, 1.916], [-5.11, -7.227, 1.916], [-2.555, -4.517, 3.194], [-2.555, -0.903, 3.194], [-5.11, -4.517, 3.194], [-5.11, -0.903, 3.194], [-2.555, -8.13, 3.194], [-5.11, -8.13, 3.194], [-1.278, -1.807, 3.194], [-3.832, -9.033, 3.194], [-3.832, -1.807, 3.194], [-6.387, -9.033, 3.194], [-1.278, -5.42, 3.194], [-3.832, -5.42, 3.194], [-3.832, -2.71, 4.469], [-6.392, -6.325, 4.466], [-2.557, -7.229, 4.46], [-6.386, -9.934, 4.466], [-3.83, -9.933, 4.471], [-2.553, -10.842, 4.461], [-3.835, -6.326, 4.472], [-1.279, -2.719, 4.47], [-5.106, -10.84, 4.459], [-5.114, -7.229, 4.462], [-5.107, -3.62, 4.468], [-2.557, -3.619, 4.464], [-2.558, -8.124, 5.74], [-5.112, -8.128, 5.741], [-5.108, -0.904, 5.746], [-3.828, -1.806, 5.731], [-6.39, -9.029, 5.729], [-2.553, -0.904, 5.739], [-2.562, -4.52, 5.753], [-5.111, -4.521, 5.757], [-3.833, -9.028, 5.74], [-1.279, -5.424, 5.744], [-3.837, -5.424, 5.747], [-1.276, -1.81, 5.743], [-6.383, -9.936, 6.991], [-2.554, -10.832, 7.003], [-2.562, -7.229, 7.011], [-5.113, -7.23, 7.008], [-3.833, -2.701, 7.007], [-5.102, -10.837, 6.999], [-2.563, -3.617, 7.027], [-5.106, -3.611, 7.022], [-3.831, -9.935, 7.025], [-6.393, -6.33, 7.024], [-3.84, -6.326, 7.035], [-1.282, -2.719, 7.044], [-6.386, -9.014, 8.256], [-3.835, -1.778, 8.266], [-5.103, -8.145, 8.288], [-5.115, -0.899, 8.289], [-2.562, -8.145, 8.292], [-2.554, -0.899, 8.291], [-3.831, -9.038, 8.305], [-3.837, -5.424, 8.313], [-1.275, -5.41, 8.315], [-2.561, -4.54, 8.329], [-5.105, -4.53, 8.325], [-1.278, -1.793, 8.327], [-6.396, -9.927, 9.46], [-3.837, -2.677, 9.472], [-5.114, -7.189, 9.505], [-2.54, -10.765, 9.504], [-2.533, -7.183, 9.505], [-5.137, -10.759, 9.504], [-6.374, -6.352, 9.53], [-2.592, -3.538, 9.55], [-5.08, -3.537, 9.55], [-1.282, -2.701, 9.609], [-3.827, -6.376, 9.612], [-3.837, -9.936, 9.624], [-3.833, -8.265, 11.317], [-3.836, -2.115, 11.391], [-3.833, -5.14, 11.39], [-1.281, -0.568, 11.396], [-6.39, -9.966, 11.425], [-6.386, -6.837, 11.457], [-1.28, -3.658, 11.478], [-2.984, -6.767, 12.96], [-4.68, -6.768, 12.962], [-2.982, -9.872, 12.965], [-4.686, -9.872, 12.966], [-2.138, -5.227, 12.97], [-5.528, -5.226, 12.972], [-2.139, -8.34, 12.973], [-5.526, -8.34, 12.974], [-5.53, -2.123, 12.986], [-2.138, -2.123, 12.986], [-4.684, -3.664, 13.021], [-2.984, -3.664, 13.021], [-4.69, -0.587, 13.013], [-2.978, -0.587, 13.014], [-3.832, -8.322, 14.58], [-6.387, -6.776, 14.587], [-3.832, -5.23, 14.591], [-1.278, -0.576, 14.592], [-1.278, -3.676, 14.6], [-6.388, -9.87, 14.601], [-3.833, -2.127, 14.616], [-5.531, -8.321, 16.212], [-2.976, -6.774, 16.211], [-5.532, -5.226, 16.213], [-2.977, -0.577, 16.219], [-2.977, -9.869, 16.213], [-2.977, -3.678, 16.219], [-5.533, -2.127, 16.217], [-2.133, -8.321, 16.212], [-4.688, -6.774, 16.211], [-2.133, -5.226, 16.213], [-4.688, -0.577, 16.219], [-4.688, -9.869, 16.213], [-4.688, -3.678, 16.219], [-2.133, -2.127, 16.217], [-6.387, -9.867, 17.824], [-3.832, -8.321, 17.824], [-6.387, -6.774, 17.824], [-3.832, -2.127, 17.824], [-1.277, -0.577, 17.824], [-3.832, -5.228, 17.824], [-1.277, -3.678, 17.824], [-5.53, -8.321, 19.436], [-2.976, -6.774, 19.436], [-5.531, -5.226, 19.435], [-2.976, -0.577, 19.43], [-2.976, -9.868, 19.435], [-2.976, -3.678, 19.429], [-5.532, -2.127, 19.431], [-2.132, -8.321, 19.436], [-4.687, -6.774, 19.436], [-2.132, -5.226, 19.435], [-4.687, -0.577, 19.43], [-4.687, -9.868, 19.435], [-4.687, -3.678, 19.429], [-2.131, -2.127, 19.431]]}, "structure_relaxed_in_r2scan": {"lattice_angstrom": [[-5.11, 0.0, 0.0], [-2.555, -10.84, 0.0], [1.277, -5.453, 35.721]], "species": ["Ti", "Ti", "Ti", "Ti", "Ti", "Ti", "Ti", "B", "B", "B", "B", "B", "B", "B", "B", "B", "B", "B", "B", "B", "B", "Ti", "Ti", "Ti", "Ti", "Ti", "Ti", "Ti", "N", "N", "N", "B", "B", "N", "B", "B", "B", "B", "N", "N", "N", "N", "B", "B", "B", "B", "N", "N", "N", "N", "B", "B", "N", "B", "N", "B", "N", "N", "B", "B", "N", "B", "N", "B", "B", "B", "B", "N", "N", "B", "N", "N", "B", "N", "B", "N", "B", "N", "B", "N", "B", "B", "B", "N", "B", "N", "N", "N", "N", "N", "N", "N", "N", "N", "B", "B", "B", "B", "B", "B", "N", "N", "N", "N", "N", "N", "B", "B", "B", "B", "B", "B", "N", "N", "N", "N", "N", "N", "B", "B", "B", "B", "B", "B", "N", "N", "N", "N", "N", "N", "B", "B", "B", "B", "B", "B", "N", "N", "N", "N", "N", "N", "B", "B", "B", "B", "B", "B", "N", "N", "N", "N", "N", "N", "B", "B", "B", "B", "B", "B", "N", "N", "B", "N", "N", "B", "N", "N", "B", "B", "B", "B", "N", "N", "N", "B", "B", "N", "N", "N", "B", "B", "B", "B", "N", "B", "B", "B", "N", "B", "B", "B", "N", "N", "N", "N", "B", "B", "N", "N", "N", "N", "B", "B", "B", "N", "N", "B", "N", "N", "B", "B", "B", "B", "N", "B", "B", "N", "N", "N", "Ti", "Ti", "Ti", "Ti", "Ti", "Ti", "Ti", "B", "B", "B", "B", "B", "B", "B", "B", "B", "B", "B", "B", "B", "B", "Ti", "Ti", "Ti", "Ti", "Ti", "Ti", "Ti", "B", "B", "B", "B", "B", "B", "B", "B", "B", "B", "B", "B", "B", "B", "Ti", "Ti", "Ti", "Ti", "Ti", "Ti", "Ti", "B", "B", "B", "B", "B", "B", "B", "B", "B", "B", "B", "B", "B", "B"], "cartesian_positions_angstrom": [[-2.554, -7.416, -14.641], [-2.554, -4.319, -14.627], [-5.108, -8.956, -14.639], [-2.554, -10.514, -14.637], [-5.109, -5.865, -14.623], [-2.554, -1.223, -14.627], [-5.108, -2.766, -14.617], [-6.812, -8.959, -13.04], [-3.406, -8.959, -13.04], [-1.701, -5.871, -13.022], [-3.406, -5.871, -13.023], [-5.969, -7.41, -12.996], [-4.249, -7.41, -12.995], [-1.696, -2.778, -13.003], [-3.412, -2.778, -13.004], [-4.247, -10.509, -13.011], [-5.971, -10.509, -13.011], [-5.963, -4.318, -12.975], [-0.852, -1.221, -13.0], [-4.254, -4.319, -12.975], [-4.256, -1.222, -13.0], [-5.109, -8.972, -11.495], [-2.556, -1.22, -11.483], [-2.553, -4.362, -11.44], [-2.554, -10.46, -11.442], [-2.552, -7.46, -11.415], [-5.11, -5.858, -11.414], [-5.109, -2.693, -11.366], [-5.112, -4.536, -9.622], [-5.106, -1.0, -9.658], [-5.109, -8.118, -9.609], [-6.432, -8.942, -9.568], [-3.787, -8.944, -9.569], [-2.556, -0.94, -9.516], [-3.814, -1.761, -9.48], [-3.798, -5.327, -9.496], [-1.294, -1.759, -9.478], [-1.315, -5.33, -9.499], [-2.555, -8.071, -9.481], [-2.555, -4.496, -9.461], [-6.399, -9.941, -8.335], [-3.828, -9.94, -8.334], [-5.114, -7.208, -8.338], [-5.113, -10.816, -8.328], [-2.559, -10.825, -8.316], [-5.108, -3.616, -8.307], [-3.838, -6.312, -8.298], [-3.837, -2.719, -8.29], [-1.272, -2.722, -8.285], [-6.386, -6.308, -8.3], [-2.556, -3.594, -8.27], [-2.556, -7.188, -8.281], [-5.109, -8.129, -7.047], [-6.393, -9.025, -7.033], [-5.108, -0.898, -7.039], [-3.83, -9.03, -7.028], [-2.562, -0.896, -7.024], [-5.116, -4.514, -7.025], [-1.279, -1.794, -7.013], [-3.836, -1.803, -7.01], [-2.559, -8.121, -7.01], [-3.838, -5.414, -7.011], [-2.555, -4.516, -6.999], [-1.278, -5.419, -7.008], [-2.556, -10.836, -5.748], [-5.113, -7.229, -5.753], [-5.11, -10.839, -5.747], [-6.387, -9.941, -5.759], [-3.833, -9.942, -5.751], [-5.11, -3.613, -5.74], [-1.278, -2.708, -5.746], [-3.839, -6.328, -5.747], [-2.557, -7.228, -5.737], [-6.387, -6.327, -5.741], [-2.557, -3.616, -5.738], [-3.834, -2.708, -5.739], [-6.389, -9.037, -4.476], [-5.116, -0.905, -4.469], [-1.279, -1.81, -4.469], [-5.116, -8.131, -4.474], [-3.837, -5.424, -4.47], [-6.387, -5.419, -4.468], [-3.836, -9.031, -4.474], [-2.554, -0.905, -4.468], [-3.835, -1.804, -4.468], [-5.109, -4.517, -4.464], [-2.56, -4.518, -4.465], [-2.555, -8.133, -4.463], [-1.278, -2.71, -3.194], [-3.832, -9.936, -3.194], [-3.832, -2.71, -3.194], [-6.387, -9.936, -3.194], [-6.387, -6.323, -3.194], [-3.832, -6.323, -3.194], [0.0, 0.0, -3.194], [-2.555, -7.227, -3.194], [-2.555, 0.0, -3.194], [-5.11, -7.227, -3.194], [-5.11, -3.613, -3.194], [-2.555, -3.613, -3.194], [-5.11, -0.903, -1.916], [-2.555, -8.13, -1.916], [-2.555, -0.903, -1.916], [-5.11, -8.13, -1.916], [-5.11, -4.517, -1.916], [-2.555, -4.517, -1.916], [-6.387, -9.033, -1.916], [-1.278, -5.42, -1.916], [-3.832, -9.033, -1.916], [-3.832, -5.42, -1.916], [-3.832, -1.807, -1.916], [-1.278, -1.807, -1.916], [-6.387, -9.936, -0.639], [-6.387, -6.323, -0.639], [-3.832, -9.936, -0.639], [-3.832, -6.323, -0.639], [-3.832, -2.71, -0.639], [-1.278, -2.71, -0.639], [-5.11, -7.227, -0.639], [-5.11, -3.613, -0.639], [-2.555, -7.227, -0.639], [-2.555, -3.613, -0.639], [-2.555, 0.0, -0.639], [0.0, 0.0, -0.639], [-5.11, -8.13, 0.639], [-5.11, -4.517, 0.639], [-2.555, -8.13, 0.639], [-2.555, -4.517, 0.639], [-2.555, -0.903, 0.639], [-5.11, -0.903, 0.639], [-3.832, -5.42, 0.639], [-3.832, -1.807, 0.639], [-1.278, -5.42, 0.639], [-1.278, -1.807, 0.639], [-3.832, -9.033, 0.639], [-6.387, -9.033, 0.639], [-3.832, -6.323, 1.916], [-3.832, -2.71, 1.916], [-6.387, -6.323, 1.916], [-1.278, -2.71, 1.916], [-3.832, -9.936, 1.916], [-6.387, -9.936, 1.916], [-2.555, -3.613, 1.916], [-2.555, 0.0, 1.916], [-5.11, -3.613, 1.916], [0.0, 0.0, 1.916], [-2.555, -7.227, 1.916], [-5.11, -7.227, 1.916], [-2.555, -4.517, 3.194], [-2.555, -0.903, 3.194], [-5.11, -4.517, 3.194], [-5.11, -0.903, 3.194], [-2.555, -8.13, 3.194], [-5.11, -8.13, 3.194], [-1.278, -1.807, 3.194], [-3.832, -9.033, 3.194], [-3.832, -1.807, 3.194], [-6.387, -9.033, 3.194], [-1.278, -5.42, 3.194], [-3.832, -5.42, 3.194], [-3.832, -2.712, 4.465], [-6.388, -6.321, 4.474], [-2.557, -7.224, 4.468], [-6.392, -9.934, 4.47], [-3.829, -9.933, 4.472], [-2.558, -10.844, 4.47], [-3.835, -6.321, 4.473], [-1.278, -2.707, 4.475], [-5.108, -10.835, 4.465], [-5.111, -7.224, 4.464], [-5.113, -3.61, 4.47], [-2.553, -3.612, 4.474], [-2.559, -8.124, 5.742], [-5.112, -8.123, 5.74], [-5.111, -0.909, 5.746], [-3.831, -1.81, 5.74], [-6.39, -9.031, 5.742], [-2.553, -0.902, 5.742], [-2.553, -4.51, 5.76], [-5.113, -4.516, 5.753], [-3.835, -9.028, 5.746], [-1.281, -5.418, 5.756], [-3.829, -5.408, 5.751], [-1.278, -1.807, 5.752], [-6.389, -9.937, 7.0], [-2.557, -10.84, 7.012], [-2.555, -7.225, 7.015], [-5.11, -7.221, 7.014], [-3.837, -2.704, 7.013], [-5.109, -10.836, 7.012], [-2.558, -3.603, 7.038], [-5.107, -3.614, 7.039], [-3.832, -9.939, 7.025], [-6.39, -6.32, 7.032], [-3.83, -6.325, 7.035], [-1.274, -2.709, 7.046], [-6.389, -9.016, 8.272], [-3.828, -1.765, 8.28], [-5.109, -8.142, 8.291], [-5.117, -0.897, 8.301], [-2.559, -8.141, 8.294], [-2.545, -0.89, 8.301], [-3.834, -9.035, 8.305], [-3.833, -5.405, 8.31], [-1.28, -5.399, 8.336], [-2.562, -4.52, 8.34], [-5.106, -4.525, 8.344], [-1.278, -1.795, 8.341], [-6.385, -9.919, 9.465], [-3.832, -2.648, 9.48], [-5.126, -7.182, 9.483], [-2.517, -10.752, 9.498], [-2.543, -7.184, 9.484], [-5.142, -10.75, 9.499], [-6.391, -6.368, 9.52], [-2.602, -3.524, 9.572], [-5.063, -3.524, 9.572], [-1.279, -2.703, 9.615], [-3.833, -6.417, 9.656], [-3.828, -9.955, 9.623], [-3.832, -8.137, 11.367], [-3.83, -2.07, 11.42], [-3.832, -5.063, 11.446], [-1.277, -0.464, 11.412], [-6.385, -9.809, 11.445], [-6.39, -6.669, 11.488], [-1.277, -3.575, 11.497], [-2.98, -6.67, 13.003], [-4.685, -6.668, 13.002], [-2.977, -9.768, 12.977], [-4.685, -9.766, 12.977], [-2.14, -5.116, 13.012], [-5.525, -5.116, 13.013], [-2.136, -8.227, 13.007], [-5.528, -8.226, 13.006], [-5.527, -2.018, 12.999], [-2.136, -2.018, 13.0], [-4.684, -3.566, 13.045], [-2.981, -3.567, 13.045], [-4.684, -0.48, 13.025], [-2.978, -0.48, 13.024], [-3.831, -8.216, 14.619], [-6.387, -6.672, 14.629], [-3.832, -5.124, 14.64], [-1.276, -0.474, 14.626], [-1.276, -3.566, 14.642], [-6.387, -9.77, 14.629], [-3.832, -2.026, 14.645], [-5.53, -8.222, 16.244], [-2.976, -6.673, 16.247], [-5.531, -5.126, 16.248], [-2.974, -0.474, 16.246], [-2.976, -9.768, 16.243], [-2.975, -3.573, 16.251], [-5.531, -2.025, 16.25], [-2.133, -8.222, 16.244], [-4.688, -6.673, 16.247], [-2.133, -5.126, 16.248], [-4.689, -0.474, 16.247], [-4.687, -9.768, 16.243], [-4.689, -3.574, 16.252], [-2.132, -2.024, 16.249], [-6.386, -9.769, 17.862], [-3.832, -8.22, 17.862], [-6.386, -6.675, 17.862], [-3.831, -2.027, 17.862], [-1.276, -0.475, 17.862], [-3.831, -5.126, 17.862], [-1.277, -3.572, 17.862], [-5.53, -8.224, 19.48], [-2.976, -6.675, 19.477], [-5.531, -5.127, 19.476], [-2.975, -0.476, 19.478], [-2.976, -9.769, 19.48], [-2.975, -3.575, 19.473], [-5.532, -2.026, 19.474], [-2.134, -8.223, 19.48], [-4.688, -6.675, 19.477], [-2.133, -5.127, 19.476], [-4.689, -0.476, 19.477], [-4.687, -9.77, 19.481], [-4.689, -3.575, 19.472], [-2.132, -2.026, 19.475]]}}], "notes_on_the_results": {"notes": ["the search could add or remove atoms at the chemical potentials given, as if from a reservoir, and the interface energy includes what that gained; had the two crystals been their only source, with pure elements left over, the same cells would give 5.34 J/m², or less if those elements reacted in turn"]}, "run_times": ["structure search with the learned potential PET-MAD, 5 runs (191 to 288 atoms): 802 to 1,383 s each on 16 vCPUs (AMD EPYC, Intel Xeon).", "r²SCAN relaxation in our DFT code (283 atoms): 1,441 s on 16 vCPUs (Intel Xeon).", "r²SCAN single point in our DFT code (283 atoms): 2,115 s on 16 vCPUs (Intel Xeon)."]}